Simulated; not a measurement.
{"formula": "Zr3PtAl3Si2", "space_group": "P-62m", "property": "magnetic ground state among collinear orders", "method": {"name": "r²SCAN", "program": "dft", "known_error": "On metals with no moment on V to Ni or in an f shell in our tests, it told rightly whether a magnet has a net moment or is an antiferromagnet in 4 of 7, gave moments to 7 of 18 that have no magnetic order, and made weak magnets' moments several times too large. Its competing phases and elements may have used any of our builds. Put on one zero, their energies agreed within 0.13 meV per atom in nine of ten, but about one magnetic run in fifty ended in another state."}, "notes": ["The moments are spins alone, and a site's is that within a sphere whose radius is about 0.4 of its atom's shortest bond.", "The values with spin–orbit coupling rest on a further run, with no atom moved and the spins started along c. All the others leave it out.", "The polarisation is averaged over about 0.1 eV."], "caution": "Some of these results are doubtful; see the notes after them.", "values": {"magnetic_order": "ferromagnetic", "kind_of_order_is_decided_in_this_method": true, "net_moment_μB_per_formula_unit": 1.05, "magnetisation_T": 0.08, "site_moments_μB": {"Zr": 0.18, "Pt": 0.04}, "spin_polarisation_at_fermi_level_percent": 0, "with_spin_orbit": {"sizes_of_spin_moments_μB": {"Zr": 0.15}, "net_spin_moment_μB_per_formula_unit": 0.86}, "without_it_on_the_same_k_points": {"sizes_of_spin_moments_μB": {"Zr": 0.16}, "net_spin_moment_μB_per_formula_unit": 0.9}, "list_of_orders": [{"order": "parallel spins", "energy_meV_per_magnetic_atom": 0}, {"order": "no moments", "energy_meV_per_magnetic_atom": 9.8}]}, "structure": {"cell": {"a": 6.743, "c": 3.898}, "sites": [["Zr", "3f", 0.4157, 0, 0], ["Pt", "1a", 0, 0, 0], ["Al", "3g", 0.753, 0, 0.5], ["Si", "2d", "1/3", "2/3", 0.5]], "relaxed_in": "r²SCAN", "starting_structure": "a calculated one from the Alexandria database"}, "ground_state": {"method": "r²SCAN", "program": "dft", "energy_above_hull_meV_per_atom": 87}, "notes_on_the_results": {"notes": ["By their coarse meshes of k-points, the list's energies can be several meV off.", "DFT often gives a metal weak moments that the real one lacks, so this one's may not be real.", "This is the lowest state found from seven collinear starts. The list's distances and energies, per Zr, are from rougher runs with fewer k-points, on the structure relaxed from parallel spins. With the full k-points, and relaxed only where that promised a gain, the best other state lies 8.0 meV per Zr higher."]}}